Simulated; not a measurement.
{"material": "amorphous Y₀.₆Al₀.₄O₀.₉₁N₀.₃₉ on Si", "family": "amorphous insulators on silicon, germanium and other cubic channels", "design": {"channel": "Si", "host": "Y", "guest": "Al", "share": 0.4, "nitrogen": 0.3}, "what": "one cell of amorphous Y₀.₆Al₀.₄O₀.₉₁N₀.₃₉", "formula": "Al20Y30N20O45", "method": "Quenched from the melt with the learned potential PET-MAD, which also gave the vibrations, and relaxed with its cell in r²SCAN (our DFT code). The gap with vibrations is from one snapshot, so its difference from the gap at rest is noisy. A gap is at Γ. It passes over one filled level for every 20 anions, and up to as many empty ones that are spread over fewer than ten atoms. The optical permittivity is from r²SCAN in VASP.", "check_against_measurements": {"summary": "This method failed its check, against internal photoemission from one group on 12 channels and photoemission from seven groups on silicon. Between channels, a change in the insulator's conduction edge over the channel's valence edge was 0.68 eV off (root mean square), where 0.5 was allowed and predicting no change gives 0.70. A change of insulator was 0.69 eV off for electrons, against 0.64, and 0.87 for holes, against 0.92. Without silica, both were about twice as far off as predicting no change. Against internal photoemission, the conduction edges of insulators other than silica lay 0.5 eV too low on silicon, on average, and 0.5 eV too high on germanium. Barriers for holes were 0.7 eV too high on average, and Al₂O₃'s and HfO₂'s on silicon 0.9 to 2.3 eV too high. Nine of the alloy channels weren't compared, SiGe among them. The channel's gap, which the barrier for electrons subtracts, is unchecked, as are the density, the permittivity and the bonds.", "properties": {}}, "caveats": ["By our own rule, a cell is partly crystallised if its cations' strongest Bragg peak is over half a perfect crystal's. Glassy ones have 0.15 to 0.4 of it, and some lie between.", "The hybrid's gaps of these glasses can miss those of real films by about 2 eV either way. Silica's is 9.9 eV against a measured 8.9 (Afanas'ev and Stesmans, 2000)."], "quench_ps": 13.8, "partly_crystallised": false, "density_g_cm3": 4.328, "optical_permittivity_zz": 4.125, "gap_ev": {"r2scan": 2.378, "hse06": 3.19, "dielectric_dependent_pbe0": 3.86, "dielectric_dependent_pbe0_with_vibrations": 3.583}, "cations": {"Al": {"anions_around": 4.0, "median_bond_angstrom": 1.811}, "Y": {"anions_around": 6.367, "median_bond_angstrom": 2.356}}, "largest_force_left_ev_angstrom": 0.052, "structure_from_learned_potential": {"lattice_angstrom": [[11.744, 0.0, 0.0], [0.0, 11.744, 0.0], [0.0, 0.0, 11.744]], "sites_fractional": [["Al", 0.7595, 0.5982, 0.6827], ["O", 0.7785, 0.103, 0.0434], ["O", 0.6888, 0.0618, 0.2728], ["O", 0.229, 0.3054, 0.4947], ["N", 0.0481, 0.4189, 0.8208], ["O", 0.5323, 0.8969, 0.632], ["Al", 0.896, 0.3818, 0.5773], ["Al", 0.7039, 0.7404, 0.3238], ["N", 0.6041, 0.2501, 0.4213], ["Y", 0.4825, 0.8132, 0.3055], ["N", 0.4606, 0.2669, 0.9412], ["O", 0.8669, 0.8994, 0.1263], ["Y", 0.3032, 0.1765, 0.8945], ["Y", 0.0969, 0.9108, 0.672], ["Y", 0.5356, 0.5944, 0.1677], ["O", 0.7944, 0.2935, 0.6456], ["O", 0.294, 0.4144, 0.8338], ["Y", 0.8899, 0.0643, 0.2278], ["Y", 0.1759, 0.3594, 0.6791], ["O", 0.4356, 0.4663, 0.498], ["Y", 0.6662, 0.9446, 0.1177], ["Al", 0.887, 0.7942, 0.7396], ["N", 0.7781, 0.4568, 0.25], ["O", 0.6337, 0.5435, 0.6075], ["Al", 0.4402, 0.3748, 0.8328], ["Al", 0.4894, 0.5017, 0.6424], ["O", 0.1853, 0.9015, 0.3806], ["N", 0.0104, 0.0249, 0.5417], ["O", 0.2, 0.765, 0.7382], ["N", 0.9079, 0.662, 0.1141], ["O", 0.4562, 0.1358, 0.5819], ["N", 0.7511, 0.7589, 0.6662], ["Y", 0.5919, 0.0318, 0.4582], ["O", 0.8953, 0.184, 0.8605], ["Y", 0.3714, 0.8304, 0.7041], ["Y", 0.5828, 0.7336, 0.549], ["O", 0.9404, 0.9143, 0.34], ["N", 0.6554, 0.5221, 0.0412], ["O", 0.7226, 0.8841, 0.9343], ["Al", 0.2839, 0.6507, 0.1242], ["Al", 0.7249, 0.4026, 0.1142], ["O", 0.9984, 0.1244, 0.0737], ["Y", 0.6397, 0.2081, 0.9453], ["N", 0.8918, 0.5234, 0.6468], ["N", 0.5824, 0.6456, 0.367], ["N", 0.6478, 0.7628, 0.1704], ["Y", 0.401, 0.266, 0.4314], ["Al", 0.9013, 0.3656, 0.2916], ["O", 0.8328, 0.2322, 0.2805], ["O", 0.939, 0.7323, 0.8702], ["Al", 0.3853, 0.0506, 0.2275], ["Al", 0.317, 0.9195, 0.4576], ["Y", 0.1526, 0.4299, 0.968], ["Y", 0.6104, 0.4605, 0.4023], ["O", 0.1618, 0.6025, 0.905], ["Al", 0.6373, 0.4913, 0.8923], ["N", 0.4223, 0.9852, 0.3654], ["O", 0.4821, 0.987, 0.1194], ["Y", 0.8883, 0.9766, 0.945], ["Y", 0.3003, 0.6018, 0.4833], ["Al", 0.1156, 0.4897, 0.2521], ["O", 0.6698, 0.3537, 0.8402], ["Y", 0.3709, 0.9013, 0.9833], ["O", 0.233, 0.2739, 0.0354], ["O", 0.009, 0.2801, 0.6166], ["O", 0.0614, 0.1066, 0.316], ["O", 0.2544, 0.7607, 0.0224], ["N", 0.917, 0.9463, 0.761], ["O", 0.1576, 0.5436, 0.5995], ["N", 0.6682, 0.8574, 0.4218], ["N", 0.9405, 0.4097, 0.4344], ["O", 0.2577, 0.9851, 0.1624], ["N", 0.8607, 0.6994, 0.3447], ["O", 0.7488, 0.5724, 0.8336], ["O", 0.7429, 0.0341, 0.5879], ["Y", 0.8975, 0.1216, 0.6689], ["Y", 0.0686, 0.2545, 0.4397], ["N", 0.3254, 0.7349, 0.2445], ["Y", 0.8404, 0.8818, 0.5082], ["Y", 0.1607, 0.1838, 0.1754], ["Y", 0.8666, 0.3813, 0.8177], ["O", 0.3756, 0.7817, 0.4891], ["O", 0.478, 0.3566, 0.6874], ["Y", 0.0643, 0.7114, 0.0188], ["Y", 0.4282, 0.3254, 0.1274], ["O", 0.4109, 0.631, 0.6587], ["O", 0.0805, 0.8093, 0.1846], ["O", 0.4891, 0.4384, 0.261], ["O", 0.5023, 0.5144, 0.8334], ["O", 0.1584, 0.5619, 0.1294], ["O", 0.2755, 0.9718, 0.5931], ["O", 0.1427, 0.5717, 0.3701], ["O", 0.6318, 0.2791, 0.1464], ["Al", 0.8911, 0.2064, 0.0089], ["Al", 0.8461, 0.5912, 0.2321], ["O", 0.8315, 0.3412, 0.0212], ["N", 0.348, 0.0033, 0.8201], ["Y", 0.0645, 0.6084, 0.7477], ["N", 0.3494, 0.2022, 0.2468], ["Al", 0.06, 0.9842, 0.4033], ["O", 0.3811, 0.5573, 0.0566], ["Al", 0.9337, 0.7986, 0.2266], ["Al", 0.2152, 0.8527, 0.2332], ["Y", 0.3467, 0.6232, 0.8712], ["Al", 0.6784, 0.2146, 0.2851], ["N", 0.0558, 0.3504, 0.2347], ["O", 0.2576, 0.1958, 0.7189], ["O", 0.6382, 0.1135, 0.7893], ["O", 0.9853, 0.7612, 0.6195], ["Al", 0.3467, 0.0823, 0.674], ["Y", 0.9885, 0.5934, 0.4824], ["O", 0.4465, 0.7784, 0.8713], ["Y", 0.6161, 0.236, 0.6486], ["Y", 0.6662, 0.9362, 0.749], ["Y", 0.7636, 0.6958, 0.9964]]}, "structure_after_r2scan": {"lattice_angstrom": [[11.71, 0.015, 0.066], [0.015, 11.777, -0.01], [0.066, -0.01, 11.703]], "sites_fractional": [["Al", 0.7587, 0.598, 0.6837], ["O", 0.7803, 0.1032, 0.0446], ["O", 0.6909, 0.0625, 0.2734], ["O", 0.2305, 0.3042, 0.4963], ["N", 0.0478, 0.4159, 0.8242], ["O", 0.5326, 0.8964, 0.6307], ["Al", 0.8956, 0.3822, 0.5773], ["Al", 0.7039, 0.7402, 0.3232], ["N", 0.6044, 0.2504, 0.4231], ["Y", 0.4828, 0.8153, 0.3048], ["N", 0.4612, 0.2653, 0.9402], ["O", 0.8685, 0.9008, 0.1252], ["Y", 0.3027, 0.1744, 0.8988], ["Y", 0.0951, 0.9083, 0.6693], ["Y", 0.5312, 0.5958, 0.1688], ["O", 0.7934, 0.2931, 0.6435], ["O", 0.2934, 0.4157, 0.8346], ["Y", 0.8909, 0.0655, 0.2264], ["Y", 0.1764, 0.3572, 0.6813], ["O", 0.4367, 0.467, 0.5008], ["Y", 0.668, 0.9451, 0.1188], ["Al", 0.8862, 0.7933, 0.7379], ["N", 0.7799, 0.4568, 0.249], ["O", 0.6344, 0.5438, 0.6075], ["Al", 0.4388, 0.3739, 0.8328], ["Al", 0.4908, 0.5016, 0.6457], ["O", 0.185, 0.9017, 0.38], ["N", 0.0095, 0.024, 0.5414], ["O", 0.1994, 0.7643, 0.7376], ["N", 0.9067, 0.6638, 0.1119], ["O", 0.4571, 0.1338, 0.585], ["N", 0.7507, 0.7579, 0.6656], ["Y", 0.5911, 0.0316, 0.4596], ["O", 0.8956, 0.1814, 0.8587], ["Y", 0.3713, 0.8309, 0.705], ["Y", 0.5829, 0.7328, 0.5484], ["O", 0.9406, 0.9151, 0.3383], ["N", 0.6522, 0.5198, 0.0424], ["O", 0.7205, 0.8862, 0.9345], ["Al", 0.282, 0.6526, 0.1203], ["Al", 0.7247, 0.4021, 0.1143], ["O", 0.0012, 0.1274, 0.073], ["Y", 0.6415, 0.2085, 0.9466], ["N", 0.8922, 0.5219, 0.6501], ["N", 0.5825, 0.6456, 0.3669], ["N", 0.6491, 0.7624, 0.1691], ["Y", 0.4032, 0.2655, 0.4319], ["Al", 0.9023, 0.3662, 0.2922], ["O", 0.8341, 0.2331, 0.2827], ["O", 0.937, 0.7338, 0.8689], ["Al", 0.3851, 0.0513, 0.2272], ["Al", 0.3154, 0.9192, 0.4582], ["Y", 0.1521, 0.4307, 0.9711], ["Y", 0.6102, 0.4618, 0.4018], ["O", 0.1589, 0.6009, 0.9042], ["Al", 0.6357, 0.4901, 0.8925], ["N", 0.4208, 0.9863, 0.3658], ["O", 0.4836, 0.9872, 0.1205], ["Y", 0.8864, 0.9757, 0.9427], ["Y", 0.301, 0.5994, 0.4898], ["Al", 0.1174, 0.4905, 0.2539], ["O", 0.6696, 0.3534, 0.8396], ["Y", 0.3737, 0.8986, 0.9848], ["O", 0.2374, 0.2784, 0.0389], ["O", 0.0085, 0.2808, 0.6165], ["O", 0.0617, 0.107, 0.316], ["O", 0.2537, 0.7594, 0.0153], ["N", 0.9148, 0.9451, 0.758], ["O", 0.1584, 0.5403, 0.6027], ["N", 0.6686, 0.8581, 0.4208], ["N", 0.9411, 0.4122, 0.4346], ["O", 0.2579, 0.9874, 0.1602], ["N", 0.8615, 0.699, 0.3438], ["O", 0.7456, 0.5734, 0.8343], ["O", 0.7415, 0.0337, 0.5871], ["Y", 0.8953, 0.121, 0.667], ["Y", 0.0702, 0.2555, 0.4398], ["N", 0.3296, 0.7418, 0.234], ["Y", 0.839, 0.8817, 0.506], ["Y", 0.1614, 0.1859, 0.1762], ["Y", 0.867, 0.3798, 0.8166], ["O", 0.374, 0.7815, 0.4883], ["O", 0.477, 0.3558, 0.687], ["Y", 0.0634, 0.7135, 0.0164], ["Y", 0.427, 0.3276, 0.1271], ["O", 0.4101, 0.6305, 0.6607], ["O", 0.0819, 0.8106, 0.1827], ["O", 0.4861, 0.44, 0.2623], ["O", 0.5019, 0.513, 0.8312], ["O", 0.157, 0.5643, 0.1308], ["O", 0.275, 0.9716, 0.5949], ["O", 0.1452, 0.5718, 0.372], ["O", 0.6324, 0.2794, 0.1486], ["Al", 0.8925, 0.2053, 0.0069], ["Al", 0.846, 0.5916, 0.2304], ["O", 0.8304, 0.3391, 0.0192], ["N", 0.3504, 0.0016, 0.8226], ["Y", 0.0625, 0.6065, 0.7485], ["N", 0.3508, 0.203, 0.2475], ["Al", 0.0593, 0.9847, 0.4021], ["O", 0.3786, 0.5562, 0.0549], ["Al", 0.9343, 0.7992, 0.2253], ["Al", 0.2156, 0.8554, 0.2312], ["Y", 0.3442, 0.6231, 0.8681], ["Al", 0.6797, 0.2147, 0.2865], ["N", 0.0582, 0.3513, 0.2354], ["O", 0.2576, 0.1939, 0.7235], ["O", 0.6432, 0.1126, 0.7911], ["O", 0.9861, 0.7584, 0.6179], ["Al", 0.3462, 0.081, 0.6762], ["Y", 0.9881, 0.5945, 0.4834], ["O", 0.4485, 0.7768, 0.8697], ["Y", 0.6157, 0.2348, 0.6507], ["Y", 0.6651, 0.9354, 0.7485], ["Y", 0.7612, 0.6961, 0.9959]]}, "run_times": ["r²SCAN and HSE06 on the channel's crystal in our DFT code (8 atoms): 26 s on 16 vCPUs (Intel Xeon).", "melt, quench and vibrations of the glass with PET-MAD, 6 runs (115 atoms): 888 to 2,512 s each on 4 vCPUs (AMD EPYC, Intel Xeon).", "r²SCAN relaxation of the glass in our DFT code, 6 runs (115 atoms): 103 to 400 s each on 16 vCPUs (AMD EPYC, Intel Xeon).", "levels of the glass in our DFT code, once with HSE06 and twice with dielectric-dependent PBE0, 6 runs (115 atoms): 204 to 385 s each on 16 vCPUs (AMD EPYC, Intel Xeon).", "melt and quench of the insulator on the channel with PET-MAD, 10 runs (224 atoms): 1,008 to 1,258 s each on 16 vCPUs (AMD EPYC).", "r²SCAN relaxation of the stack in our DFT code, 10 runs (224 atoms): 82 to 234 s each on 16 vCPUs (AMD EPYC, Intel Xeon)."]}